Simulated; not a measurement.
{"formula": "TiN", "space_group": "Fm-3m", "property": "the formation energy and the cohesive energy", "method": {"name": "the RPA on formation and cohesion, starting from the crystal as relaxed in r²SCAN", "program": "VASP 6.6.1", "as_run": ["VASP calculated the energy by the RPA, with exact exchange, on r²SCAN's orbitals, for the structure that r²SCAN relaxed, and moved no atom."], "by_quantity": ["formation energy: RPA; from hcp Ti", "cohesive energy: RPA"], "in_general": "Exact exchange plus correlation in the random-phase approximation (RPA), on r²SCAN's orbitals, for the relaxed crystal, its elements and most free atoms, without vibrations. It takes metals and magnets. In our tests it missed 41 measured formation enthalpies by 0.05 eV per atom on average, and r²SCAN by 0.07. Twelve light insulators' cohesive energies were 0.1 to 0.4 eV per atom below the measurements in Goldzak et al. (2022). VASP gives the exchange and correlation energies. In a second check, our DFT code repeats them for the crystal and most elements, but no free atom. Our own scripts combine and extrapolate runs with several cutoffs, k-meshes, boxes and frozen cores.", "caveats": ["The error is judged from the changes with the k-mesh and from tests against a second program. The cohesive energy's error also has an allowance for the free atoms, which is largest, and partly a guess, for an open d shell. Both errors leave out the RPA's own error.", "The RPA's orbitals, r²SCAN's and not PBEsol's, were chosen here partly because they matched measured energies and volumes slightly better, in tests that may have included this crystal."]}, "notes": ["VASP calculated the energy by the RPA, with exact exchange, on r²SCAN's orbitals, for the structure that r²SCAN relaxed, and moved no atom.", "The error is judged from the changes with the k-mesh and from tests against a second program. The cohesive energy's error also has an allowance for the free atoms, which is largest, and partly a guess, for an open d shell. Both errors leave out the RPA's own error. Between two forms of one formula the elements cancel, which usually leaves an error of 0.01 to 0.025 eV per atom. The calculations went as far as 216 k-points for TiN."], "caution": "Some of these results are doubtful; see the notes after them.", "values": {"formation_energy_by_the_RPA_in_eV_per_atom": "-1.76 (from hcp Ti)", "cohesive_energy_by_the_RPA_in_eV_per_atom": 6.45}, "structure": {"cell": {"a": 4.232}, "sites": [["Ti", "4a", 0, 0, 0], ["N", "4b", 0.5, 0.5, 0.5]], "relaxed_in": "r²SCAN", "starting_structure": "a measured one from the Crystallography Open Database"}, "notes_on_the_results": {"notes": ["Formation energy by the RPA: −1.76 ± 0.03 eV per atom, from hcp Ti (space group P6_3/mmc) and N₂ molecules, whose energies were found beforehand. Solid Ti is as r²SCAN+rVV10 relaxed it.", "r²SCAN itself gives a formation energy of −1.943 eV per atom, from ω-Ti (space group P6/mmm, lower in r²SCAN than its usual form). From the RPA's forms of the elements it would give about −1.95. In our tests on six d metals' nitrides with a sound measurement, this formula among them, the RPA came within 0.03 eV per atom for TiN and Mo₂N and bound the others 0.05 to 0.20 too weakly, and r²SCAN missed by 0.01 to 0.19, on either side. In a wider test, of 13, the RPA on r²SCAN's orbitals missed by up to 0.39, and r²SCAN by up to 0.26.", "Cohesive energy by the RPA: 6.45 ± 0.31 eV per atom, from free atoms, without zero-point motion. For comparison, it gives 4.6 ± 0.6 for hcp Ti and 4.77 for N₂ molecules, in eV per atom.", "r²SCAN itself gives a cohesive energy of 6.68 eV per atom. On the same structure as the RPA, exact exchange alone gives 1.7 eV per atom."], "on_the_method": {"caveats": ["From the RPA's forms of the elements it would give about −1.95. In our tests on six d metals' nitrides with a sound measurement, this formula among them, the RPA came within 0.03 eV per atom for TiN and Mo₂N and bound the others 0.05 to 0.20 too weakly, and r²SCAN missed by 0.01 to 0.19, on either side. In a wider test, of 13, the RPA on r²SCAN's orbitals missed by up to 0.39, and r²SCAN by up to 0.26."], "uncertainty_of_the_calculation": {"formation energy": "0.03 eV per atom", "cohesive energy": "0.31 eV per atom"}}}, "run_times": {"this_calculation": ["Choice of k-meshes: 2 s on 4 vCPUs (AMD EPYC).", "VASP, r²SCAN ground state (2 atoms, 24×24×24 k-mesh): 49 s on 16 vCPUs (Intel Xeon).", "VASP, RPA@r²SCAN total energy with its ground state (2 atoms, 32 k-points, 540 eV cutoff, all bands, 360 eV response cutoff): 42 s on 16 vCPUs (AMD EPYC).", "VASP, RPA@r²SCAN total energy at reduced cutoffs with its ground state, 3 runs (2 atoms, 400 eV cutoff, bands to 220 eV, 150 eV response cutoff): from 42 s (5×5×5 k-mesh) to 55 s (6×6×6 k-mesh) on 16 vCPUs, summing to 2.4 min.", "Together these used 62 vCPU-minutes."]}}